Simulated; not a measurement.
{"formula": "Ti2In0.5Al0.5N", "space_group": "P6_3/mmc", "property": "random alloy", "of": {"alloy": "Ti2In1-xAlxN", "x": 0.5}, "method": {"name": "r²SCAN on a special quasirandom cell of 64 atoms, at 0 K and without the entropy of mixing", "program": "The DFT code, and icet 4.0 for the arrangement", "known_error": "We have no test on such alloys, and in our tests on eight alloys of two metals, the mixing energy missed the measured or fitted one by 17 meV per atom on average, and by 48 in Cu–Au."}, "notes": ["Neither end member was found to have moments, and the cell was calculated without spin.", "The distances are means over each shared site's 12 nearest atoms.", "Our list of phases has no other structure of this formula, so none was compared."], "structure": {"cell": {"a": 3.02, "c": 13.856}, "sites": [["Ti", "4f", "1/3", "2/3", 0.5826], [{"In": 0.5, "Al": 0.5}, "2c", "1/3", "2/3", 0.25], ["N", "2a", 0, 0, 0]], "relaxed_in": "r²SCAN", "starting_structure": "one between the relaxed Ti2InN and Ti2AlN, both begun in the structure of Ti2InN, which is a calculated one from the Materials Project"}, "values": {"mixing_energy_meV_per_atom": 6.9, "interaction_parameter_eV_per_shared_site": 0.111, "formation_energy_eV_per_atom": -1.242, "density_g_per_cm3": 5.48, "volume_Å3_per_atom": 13.68, "volume_above_vegards_law_percent": 0.1, "mean_nearest_neighbour_distances_Å": {"Ti–In": 2.92, "Ti–Al": 2.89, "In–In": 3.07, "In–Al": 3.02, "Al–Al": 2.97}}, "ground_state": {"method": "r²SCAN", "program": "dft", "energy_above_hull_meV_per_atom": 7}, "notes_on_the_results": {"notes": ["The mixing energy takes the end members on the cell's own k-points, and would be 7.0 meV per atom with them on their usual meshes. In our tests on small cells of metals, the k-points left errors of up to 4 meV per atom in the mixing energy.", "The structure is the supercell's average, in Ti2InN's symmetry, and the atoms lie up to 0.08 Å from its sites. A learned potential took the relaxation's first steps, and DFT finished it.", "The formation energy is relative to ω-Ti (lower in r²SCAN than its usual form), fcc Al, tetragonal In and N₂ molecules."]}, "run_times": {"this_property": ["r²SCAN single point, 16 runs: from 5 s (8 atoms, 432 k-points, light settings) to 16 s (16 atoms, 216 k-points, spin-polarised, light settings) on 4 vCPUs, summing to 2.6 min.", "r²SCAN single point, 3 runs: from 19 s (8 atoms, 960 k-points) to 3.0 min (64 atoms, 120 k-points) on 16 vCPUs (AMD EPYC), summing to 3.7 min.", "r²SCAN relaxation, 3 runs (8 atoms): from 13 s (441 k-points, 7 steps) to 53 s (1,024 k-points, 5 steps) on 4 vCPUs, summing to 92 s.", "r²SCAN relaxation, 2 runs: 9 s (8 atoms, 1,156 k-points, 4 steps) and 3.7 min (64 atoms, 60 k-points, 5 steps) on 16 vCPUs (AMD EPYC).", "r²SCAN single point with band energies, 2 runs (8 atoms, 507 k-points): 13 s (bands at 164 k-points) and 16 s (bands at 174 k-points) on 4 vCPUs.", "The learned potential PET-MAD, first guess at the structure, which DFT may not use (8 atoms): 10 s on 4 vCPUs (Intel Xeon).", "The learned potential PET-MAD, relaxations of the shaken end members, with the choice of their supercell, 2 runs: 28 s (64 atoms) and 36 s (120 atoms) on 4 vCPUs (AMD EPYC).", "HSE06 single point with band energies, 2 runs (8 atoms, 162 k-points, bands at 8 k-points): 64 to 86 s each on 16 vCPUs (AMD EPYC).", "icet and the learned potential PET-MAD, search for a special quasirandom structure, and its relaxation to start DFT from (64 atoms): 31 s on 4 vCPUs (AMD EPYC).", "Together these used 3.1 vCPU-hours.", "Its runs, timed or not, include those on its pure end members."]}}